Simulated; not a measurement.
{"formula": "Zr5Fe3", "space_group": "P4/mmm", "property": "optical response and colour of a metal", "method": {"name": "r²SCAN", "program": "dft", "known_error": "In our tests on 21 metals, its reflectance near 633 nm missed the measured one by 4 percentage points in the median, but by 19 to 28 in copper, TiN and AuAl₂, and in an earlier test by 38 in VN."}, "notes": ["The spectrum is that of independent particles, without local fields or spin–orbit coupling. The free electrons' damping isn't calculated, but taken as 0.1 eV. The transitions between bands are smeared by 0.1 eV, and their lifetimes, which would smooth peaks and dips, are left out.", "A reflectance is a flat surface's at normal incidence, and the colour is that of its mirror reflection in daylight. They and ε are means over polarisations. The film is free-standing and has that mean ε, and the sunlight is AM1.5G. The sphere is far smaller than the wavelength, and a value for a range is a mean over photon energy.", "These are the figures of the magnetic order that is given, and can change much with that order. The plasma energy and colour can be far off if the moments are false.", "The lowest plasmon is taken as the first energy at which ε₁ rises through zero with an ε₂ under 2, or under 5 if that zero is sharp. The strongest peak of energy loss can lie far higher. Over 8 eV ε₁ often grazes zero, so the plasmon can be many eV wide, and another zero could have counted. Its energy hasn't been tested against measurement.", "The remaining notes are on the crystal's structure and ground state.", "r²SCAN puts the magnetic metals Cr, Fe and Co too low in energy beside many of their compounds, so one that has been made can seem unstable, most of all where that element is among its competing phases.", "r²SCAN can give a metal moments that are too large, or that the real one lacks, and can choose the wrong order."], "structure": {"cell": {"a": 3.228, "c": 14.031}, "sites": [["Zr", "1a", 0, 0, 0], ["Zr", "2g", 0, 0, 0.2254], ["Zr", "2h", 0.5, 0.5, 0.3878], ["Fe", "1b", 0, 0, 0.5], ["Fe", "2h", 0.5, 0.5, 0.1164]], "relaxed_in": "r²SCAN", "starting_structure": "a guess, made by putting other elements into a known structure and scaling its cell"}, "values": {"unscreened_plasma_energy_of_free_electrons_eV": 3.6, "least_unscreened_plasma_energy_over_polarisations_eV": 3.1, "polarisation_of_plasmon_and_onset": "across c", "lowest_plasmon_eV": 17.07, "interband_onset_eV": null, "reflectance_percent": {"450 nm": 53, "550 nm": 54, "633 nm": 58, "650 nm": 59}, "permittivity_at_633_nm": {"ε1": -2.7, "ε2": 23}, "interband_ε2": {"0.5 eV": 60, "0.75 eV": 41, "1 eV": 35, "1.25 eV": 37, "1.5 eV": 34, "2 eV": 22, "3 eV": 19, "5 eV": 11}, "plasmonic_quality_−ε1/ε2_at_633_nm": 0.12, "colour_CIELAB": {"L*": 79, "a*": 3, "b*": 1, "C*": 3}, "sunlight_absorbed_by_an_opaque_piece_percent": 40, "daylight_through_a_10_nm_film_percent": 22, "width_of_hyperbolic_range_eV": 0.0, "absorption_of_a_small_sphere_in_water_um2_per_um3": {"400 to 700 nm": 13, "700 to 1350 nm": 4.1}, "mean_interband_ε2_from_800_to_2500_nm": 40}, "ground_state": {"method": "r²SCAN", "program": "dft", "energy_above_hull_meV_per_atom": 115, "magnetic_order": "ferrimagnetic"}, "notes_on_the_results": {"notes": ["The free electrons' plasma energy is 3.60 eV (3.8 across c and 3.1 along c). The plasmon is given for light polarised across c, where the crystal conducts best. That polarisation's ε₁ first rises through zero at 0.88 eV, but with an ε₂ of 42 that is too damped to count as a plasmon. The lowest zero that is sharp, or has little loss, is the plasmon at 17.07 eV.", "For light polarised across c, the ε₂ of the transitions between bands is already over 1 at 0.3 eV, the lowest energy that is looked at, so no onset is given. A clear window, in which it stays under 1 just above the plasmon, is looked for only where the plasmon lies under 5 eV.", "At 633 nm, depending on the polarisation, it reflects 57% across c and 60% along c, a contrast of 3 points.", "The absorption of a small sphere of it in water has no strong, clear peak between 0.5 and 5 eV, but rises to 50 μm² per μm³ by 5 eV. The sphere's plasmon needs ε₁ near −3.5 and a small ε₂.", "From 2.79 eV to 3.01 eV, ε₁ is negative for one polarisation and positive for another, and that is the widest of several such stretches. But to count as hyperbolic it has to be larger in size than ε₂ in both, and no such range is 0.05 eV wide. Within that stretch it comes nearest at 2.89 eV, where ε is −0.85 + 20i across c and 0.75 + 18i along c."]}, "run_times": {"this_property": ["r²SCAN single point with independent-particle optics (8 atoms, 676 k-points, 338-point k-mesh for the optics, 143 bands, k·p interpolation between the k-points, spin-polarised): 3.7 min on 4 vCPUs (AMD EPYC)."]}}